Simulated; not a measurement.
{"film": "amorphous Ga–Zn oxide (Ga:Zn = 1:1)", "defect": "an oxygen vacancy", "method": "Plane-wave PAW DFT in VASP 6.6.1, with the potentials In_d, Ga_d_GW, Zn, O and H, at 450 eV, in a periodic amorphous cell of about 72 metal atoms, made self-consistent at the one k-point (¼, ¼, ¼). Each run begins with a rough one in PBEsol, which in a charged cell gives a BRMIX warning, as it starts from neutral atoms. Every run is a single point at a structure that r²SCAN relaxed in our DFT code, in a cell that a learned potential had quenched. A defect's structure is a minimum from a search about one site. It needn't be the lowest there, nor its charge the stable one. The cell has one defect for about 100 O, and a uniform background cancels any charge. Its O are matched to the perfect film's by the least movement, which also names any vacant site, and a distance from the defect is from the nearest of that site and its H. r²SCAN and LAK are meta-GGAs, and HSE06 is a screened hybrid. A shift is a core electron's binding energy, as XPS sees it, less its element's mean in the perfect cell. An initial-state shift has no hole, and is that of the depth of r²SCAN's 1s level, for the metals too. A shift with the hole comes from the cost in total energy of taking an electron from one atom's O 1s, In 3d, Ga 2p or Zn 2p shell and out of the cell, while the valence electrons relax, without spin, and the atoms and the other core electrons are held. That cost less the 1s level's depth is set against its mean over eight O, or two atoms of that metal, drawn at random from the perfect cell, and the difference is added to the initial-state shift. A defect's cell is aligned with the perfect one on the levels of the half of the atoms that lie furthest from the defect. The atoms described are any hydroxyl's O, the nearest metal to any H on metal and, where electrons are trapped, the nearby metal or pair of metals whose spheres gain most s electrons in r²SCAN. Beside an H, those must also match the metals that hold the electrons in our DFT code. If that leaves no O or no metal, the most changed one is added, which is that within 4 Å whose 1s level the defect moves most, up or down. In, Ga and Zn count as bonded to O within 2.65, 2.35 and 2.5 Å, and to H within 2.45, 2.2 and 2.25, and H to O within 1.3.", "film's_making": "The film is modelled by 8 cubic, periodic and stoichiometric cells of 162 atoms, with no surface and no hydrogen of their own. A learned potential cooled each from a melt, at 10 K/ps from 1,900 to 700 K, at no pressure. r²SCAN relaxed the cells to zero pressure, though a cube keeps a shear stress of about 1 GPa, and aged them: it put a vacancy (neutral, and +2) or a proton at each O, or a hydride beside each metal atom, relaxed, undid that and relaxed again, and kept any form that was over 0.04 eV lower with no O–O or metal–metal bond. A wider search can still find lower ones. A sputtered or ALD film isn't made so, and its structure may differ.", "known_errors": "An initial-state shift can have the wrong sign beside a defect: in our first 450 or so defects, r²SCAN's hole added 0.4 to 1.0 eV at a hydroxyl, and took 0.3 to 1.0 eV from a metal with trapped electrons, 0.2 ± 0.1 from a hydride's metal and 0.1 ± 0.2 from an O beside a vacancy. Beside a charged defect that was alone, with no free carriers, the shifts would be roughly 0.2 eV higher for each positive charge and lower for each negative one, which can be 100% of them, and that isn't added. The few drawn atoms leave the zero of the shifts with a hole unsure by about 0.04 eV, or 8% of a shift of 0.5 eV. In five defects' cells, a cutoff of 600 eV or four k-points moved r²SCAN's shifts by at most 0.01 eV, or 2% of their mean size. Between gases, such shifts were within about 5% of those of PySCF with all electrons, though each metal had only two or three gases. No larger cell was tried, and no second code has repeated a film.", "lab_check": "Against hydroxyls' measured O 1s shifts in eight crystalline hydroxides and oxyhydroxides, r²SCAN's were 14% (0.16 eV) off on average, mostly too small, which passes our bar of 25%. LAK's and HSE06's were 12% off. In amorphous InGaZnO₄, ZnGa₂O₄ and ZnAl₂O₄, seven separations of O 1s from a metal's line, less the same in that metal's own oxide, were 92% (0.23 eV) off in r²SCAN, which misses that bar, though the sources themselves scatter by 0.1 to 0.3 eV. The shifts of metal–metal bonds in GaSe and InSe had the right sign and were 33% too small, but are too few for a test. No shift at a vacancy or a hydride was checked.", "series": "XPS shifts: oxygen vacancies in amorphous Ga–Zn oxide (Ga:Zn = 1:1)", "cell": {"name": "cell 4, site 72", "atoms_with_no_defect": "Ga36 Zn36 O90", "side_Å": 12.64, "film's_density_g/cm³": 5.17}, "charge": "+2", "metals_about_the_vacant_site_in_the_perfect_film": "Ga2Zn", "atoms_within_4_Å_of_the_defect_or_described_below,_by_their_numbers_in_this_cell,_xyz_in_Å": "the vacant site: 0.00 0.00 0.00; O 92: -0.82 1.56 -0.73; O 149: -0.27 -0.45 1.92; Zn 69: 0.48 1.85 0.77; Ga 25: -1.88 0.09 -0.94; Ga 11: 0.62 -2.00 1.36; O 123: -1.06 -1.24 -2.02; O 72: 2.24 1.11 1.03; O 78: -2.73 -0.52 0.57; Ga 1: -1.92 -1.34 2.01; O 157: -1.06 -2.88 1.52; O 122: 0.05 2.23 2.67; O 133: 2.28 -1.70 2.10; O 88: 1.45 -3.27 0.25; Ga 9: 0.03 -0.91 -3.54; O 94: 0.84 3.57 -0.39; Ga 23: -0.67 3.29 -1.57; Zn 39: 0.09 0.42 3.69; O 100: 1.77 -1.06 -3.09; Ga 8: 2.97 0.00 2.26; Zn 57: 3.39 1.97 -0.13", "about_this_form": ["The film doesn't go back once this defect is undone, so its changes include a lasting rearrangement."], "atoms": [{"line": "O 1s of atom 92", "is": "the most changed O within 4 Å", "neighbours_(and_how_many_O_each_metal_has)": "Ga at 1.82 Å (4 O), Ga at 1.93 Å (5 O), Zn at 2.01 Å (4 O)", "from_the_defect_Å": 1.91, "in_the_perfect_film": "Ga at 1.83 Å (5 O), Ga at 1.90 Å (5 O), Zn at 2.18 Å (6 O)", "moved_from_there_Å": 1.17, "initial-state_shift_in_r²SCAN_eV": 0.27, "of_which_the_change_from_the_perfect_film_eV": 0.74, "shift_with_the_hole_eV": {"r²SCAN": 0.26, "LAK": 0.3, "HSE06": 0.27}}, {"line": "Ga 2p of atom 25", "is": "the most changed metal within 4 Å", "neighbours": "O at 1.82, 1.84, 1.90 and 1.95 Å; nearest metal Ga at 3.06 Å", "from_the_defect_Å": 2.1, "in_the_perfect_film": "O at 1.83, 1.89, 1.94, 1.94 and 2.19 Å; nearest metal Zn at 3.14 Å", "moved_from_there_Å": 0.15, "initial-state_shift_in_r²SCAN_eV": 0.68, "of_which_the_change_from_the_perfect_film_eV": 0.62, "shift_with_the_hole_eV": {"r²SCAN": 0.69, "LAK": 0.7, "HSE06": 0.72}}], "other_atoms_within_4_Å": {"columns": "the atom (and its neighbours), its distance from the defect in Å, its initial-state shift in r²SCAN, and the change in that from the perfect film, in eV", "rows": ["O 149 (Ga2Zn) 1.99 0.07 0.17", "Zn 69 (4 O, was 5 O) 2.06 -0.14 -0.17", "Ga 11 (4 O) 2.50 0.45 0.12", "O 123 (Ga3) 2.60 0.82 0.25", "O 72 (GaZn2, was GaZn3) 2.71 -0.28 -0.23", "O 78 (Ga2Zn, was Ga3Zn) 2.84 0.21 0.14", "Ga 1 (4 O) 3.09 0.24 -0.18", "O 157 (Ga2Zn, was Ga2Zn2) 3.43 0.10 -0.69", "O 122 (GaZn3) 3.48 0.08 0.27", "O 133 (Ga3) 3.54 -0.10 -0.19", "O 88 (Ga2Zn2, was Ga2Zn) 3.59 0.15 0.49", "Ga 9 (4 O) 3.66 -0.03 0.02", "O 94 (Ga2Zn, was Ga2Zn2) 3.69 -0.22 -0.42", "Ga 23 (5 O) 3.71 -0.11 -0.13", "Zn 39 (5 O, was 4 O) 3.72 0.04 -0.23", "O 100 (GaZn2) 3.72 -0.15 0.03", "Ga 8 (4 O) 3.73 -0.25 -0.28", "Zn 57 (3 O, was 4 O) 3.92 -0.21 -0.10"]}, "initial-state_shifts_in_r²SCAN_of_the_cell's_89_O": {"mean_change_from_the_perfect_film_of_the_11_within_4_Å_eV": 0.05, "greatest_eV": {"here": 0.91, "at_the_same_sites_in_the_perfect_film": 1.13}, "number_over_+0.8_eV": {"here": 4, "at_the_same_sites_in_the_perfect_film": 2}}, "rough_addition_to_the_shifts_beside_the_defect_if_it_were_alone,_with_no_background_or_free_carriers,_as_a_point_charge_in_the_film's_calculated_static_permittivity_eV": 0.49, "mean_seconds_for_one_hole_on_16_vCPUs,_with_the_last_two_starting_from_r²SCAN's_orbitals": {"the start in PBEsol": 214, "r²SCAN": 252, "LAK": 286, "HSE06": 2669}, "run_times": ["r²SCAN ground state, with core levels and field gradients, in VASP, 2 runs (161 to 162 atoms): 352 to 398 s each on 16 vCPUs (AMD EPYC, Intel Xeon).", "single points with a core hole in r²SCAN, then LAK, then HSE06, in VASP, 2 runs (161 atoms): 2,981 to 3,863 s each on 16 vCPUs (AMD EPYC).", "LAK ground state, with core levels and field gradients, in VASP (161 atoms): 555 s on 16 vCPUs (Intel Xeon).", "HSE06 ground state, with core levels and field gradients, in VASP (161 atoms): 3,164 s on 16 vCPUs (AMD EPYC)."]}